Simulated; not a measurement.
{"material": "monolayer GaTe on TiSe₂", "family": "contacts to monolayer semiconductors", "design": {"channel": "GaTe", "contact": "TiSe2", "face": null}, "system": "monolayer GaTe on TiSe₂", "channel": "GaTe", "contact": "TiSe₂", "contact_structure": "1T", "contact_face": "(0001)", "method": "One unstrained sheet on a slab of the contact, relaxed in r²SCAN+rVV10 by our DFT code, with 0.1 eV of Gaussian smearing, from a structure that the learned potential PET-MAD had chosen and relaxed. The free sheet's HSE06 band edges, with spin–orbit shifts from r²SCAN in VASP, are placed by the electrostatic potential at the sheet's innermost atoms. The values are the cells' weighted mean.", "check_against_measurements": {"summary": "Against published spectra of 18 monolayers on clean conductors (such as those of Bruix et al.), hole barriers were 0.20 eV off (root mean square, and 0.64 at worst), and the change from one channel to another 0.13 eV off, while three monolayer transistors' electron barriers (Xing et al. and Liu et al.) were 0.16 to 0.63 eV under the calculated ones. The change from one contact to another is much less sure: in those spectra it was 0.23 eV off, no better than predicting no change (0.20), and in devices, mostly of thicker flakes that were calculated as one sheet, it was 0.34 eV off against 0.42, a gain that rests on one laboratory's series, with only 5 of 14 large calculated changes measured at half their size or more. One more measured contact gave no result, as its relaxation didn't settle. A later comparison, with one spectrum each of MoSSe, WSSe, PtTe₂, phosphorene, arsenene and PbI₂ (such as that of Sakano et al.), was worse: their hole barriers were 0.38 eV off (0.73 for phosphorene), and a change of channel 0.41 eV, against 0.73 for predicting none. Beyond those, only the dichalcogenides of Mo and W, PtSe₂, InSe and GaSe were compared. The other properties, the metallic compounds and most of the other contacts weren't.", "properties": {"electron barrier": {"bar": "missed, with an error of 0.23 eV in a change of contact in spectra, against 0.20 for predicting no change, though it met the bar in devices and, over all the spectra, for a change of channel", "least_change_taken_as_resolved": "0.45 eV"}, "hole barrier": {"bar": "missed, with an error of 0.23 eV in a change of contact in spectra, against 0.20 for predicting no change, though it met the bar in devices and, over all the spectra, for a change of channel", "least_change_taken_as_resolved": "0.45 eV"}}, "failed": {"a barrier's change between two contacts, against spectra": "an error in a change of 0.23 eV, against a bar of 0.40 and 0.20 for predicting no change, though it beat that against devices"}}, "limits": "This is an ideal, clean and static contact to an undoped sheet, unlike a metal that is evaporated straight onto one. The free sheet's edges are moved rigidly, which leaves out the contact's screening of the gap and the mixing of their states. Barriers read from transistors can be far lower. Only pure Fe, Co and Ni have spin, and no charge density wave is looked for, though a contact's free top layer can relax into one. The sheet can shift one thin slab's work function by up to about 0.3 eV.", "definitions": "The electron barrier is the sheet's conduction edge less the Fermi level, and the hole barrier the Fermi level less its valence edge. The spacing is between the two facing planes of atoms. The work of separation parts the two without letting either relax.", "free_sheet": {"structure": "GaSe type", "lattice_A": [4.064, 4.064], "ionisation_energy_eV": 5.626, "electron_affinity_eV": 3.504}, "values": {"electron_barrier_eV": 1.687, "hole_barrier_eV": 0.436, "work_function_of_slab_underside_eV": 5.524, "vacuum_level_change_on_adding_sheet_eV": -0.334, "rigid_work_of_separation_J_per_m2": 0.237, "spacing_between_outer_planes_A": 3.563}, "cells": [{"contact_thickness": "2 layers", "contact_strains": [-0.0071, -0.0071], "area_A2": 42.91, "weight": 0.612, "values": {"electron_barrier_eV": 1.683, "hole_barrier_eV": 0.44, "work_function_of_slab_underside_eV": 5.502, "vacuum_level_change_on_adding_sheet_eV": -0.316, "rigid_work_of_separation_J_per_m2": 0.238, "spacing_between_outer_planes_A": 3.564}, "largest_force_eV_per_A": 0.019, "structure_from_learned_potential": {"cell_A": [[-0.0, 7.039, 0.0], [-6.096, -3.519, 0.0], [0.0, 0.0, 31.687]], "symbols": ["Ga", "Ga", "Te", "Te", "Ga", "Ga", "Te", "Te", "Ga", "Ga", "Te", "Te", "Se", "Se", "Se", "Se", "Ti", "Ti", "Ti", "Ti", "Se", "Se", "Se", "Se", "Se", "Se", "Se", "Se", "Ti", "Ti", "Ti", "Ti", "Se", "Se", "Se", "Se"], "positions_A": [[-4.256, 5.916, 23.401], [-4.254, 5.915, 20.974], [-4.258, 8.257, 24.687], [-4.257, 8.26, 19.717], [-0.188, 5.918, 23.409], [-0.184, 5.917, 20.984], [-0.188, 8.263, 24.684], [-0.192, 8.264, 19.723], [-2.228, 9.428, 23.413], [-2.226, 9.423, 20.988], [-2.224, 11.781, 24.675], [-2.21, 11.769, 19.739], [-0.008, 3.517, 16.195], [-3.041, 1.763, 16.18], [-0.004, -0.018, 16.178], [-3.068, -1.755, 16.171], [-1.004, 1.734, 14.645], [-4.064, -0.014, 14.643], [-1.014, 5.25, 14.644], [-4.057, 3.496, 14.641], [-5.085, -1.761, 13.114], [-2.039, -0.003, 13.118], [-5.092, 1.757, 13.112], [-2.037, 3.511, 13.114], [0.0, 3.519, 10.066], [-3.048, 1.76, 10.066], [0.0, 0.0, 10.066], [-3.048, -1.76, 10.066], [-1.016, 1.76, 8.532], [-4.064, 0.0, 8.532], [-1.016, 5.279, 8.532], [-4.064, 3.519, 8.532], [-5.08, -1.76, 7.0], [-2.032, 0.0, 7.0], [-5.08, 1.76, 7.0], [-2.032, 3.519, 7.0]]}, "structure_after_dft": {"cell_A": [[-0.0, 7.039, 0.0], [-6.096, -3.519, 0.0], [0.0, 0.0, 31.687]], "symbols": ["Ga", "Ga", "Te", "Te", "Ga", "Ga", "Te", "Te", "Ga", "Ga", "Te", "Te", "Se", "Se", "Se", "Se", "Ti", "Ti", "Ti", "Ti", "Se", "Se", "Se", "Se", "Se", "Se", "Se", "Se", "Ti", "Ti", "Ti", "Ti", "Se", "Se", "Se", "Se"], "positions_A": [[-4.256, 5.913, 23.425], [-4.255, 5.914, 20.996], [-4.258, 8.256, 24.689], [-4.261, 8.259, 19.734], [-0.189, 5.914, 23.428], [-0.186, 5.918, 21.002], [-0.191, 8.26, 24.687], [-0.194, 8.265, 19.739], [-2.227, 9.426, 23.43], [-2.228, 9.425, 21.003], [-2.224, 11.777, 24.68], [-2.215, 11.773, 19.752], [-0.001, 3.511, 16.192], [-3.038, 1.755, 16.176], [0.001, -0.019, 16.175], [-3.057, -1.764, 16.167], [-1.018, 1.751, 14.639], [-4.068, -0.007, 14.64], [-1.015, 5.269, 14.642], [-4.065, 3.512, 14.645], [-5.08, -1.765, 13.108], [-2.032, -0.006, 13.11], [-5.083, 1.752, 13.107], [-2.031, 3.511, 13.108], [0.0, 3.519, 10.055], [-3.048, 1.76, 10.055], [0.0, 0.0, 10.055], [-3.048, -1.76, 10.055], [-1.016, 1.76, 8.527], [-4.064, 0.0, 8.527], [-1.016, 5.279, 8.527], [-4.064, 3.519, 8.527], [-5.08, -1.76, 6.987], [-2.032, 0.0, 6.987], [-5.08, 1.76, 6.987], [-2.032, 3.519, 6.987]]}}, {"contact_thickness": "2 layers", "contact_strains": [0.0112, 0.0112], "area_A2": 100.12, "weight": 0.388, "values": {"electron_barrier_eV": 1.693, "hole_barrier_eV": 0.429, "work_function_of_slab_underside_eV": 5.557, "vacuum_level_change_on_adding_sheet_eV": -0.362, "rigid_work_of_separation_J_per_m2": 0.235, "spacing_between_outer_planes_A": 3.562}, "largest_force_eV_per_A": 0.02, "structure_from_learned_potential": {"cell_A": [[-2.032, 10.558, 0.0], [-8.128, -7.039, 0.0], [0.0, 0.0, 31.587]], "symbols": ["Ga", "Ga", "Te", "Te", "Ga", "Ga", "Te", "Te", "Ga", "Ga", "Te", "Te", "Ga", "Ga", "Te", "Te", "Ga", "Ga", "Te", "Te", "Ga", "Ga", "Te", "Te", "Ga", "Ga", "Te", "Te", "Se", "Se", "Se", "Se", "Se", "Se", "Se", "Se", "Se", "Ti", "Ti", "Ti", "Ti", "Ti", "Ti", "Ti", "Ti", "Ti", "Se", "Se", "Se", "Se", "Se", "Se", "Se", "Se", "Se", "Se", "Se", "Se", "Se", "Se", "Se", "Se", "Se", "Se", "Ti", "Ti", "Ti", "Ti", "Ti", "Ti", "Ti", "Ti", "Ti", "Se", "Se", "Se", "Se", "Se", "Se", "Se", "Se", "Se"], "positions_A": [[-10.145, -3.357, 23.299], [-10.144, -3.364, 20.871], [-10.147, -1.009, 24.575], [-10.146, -1.02, 19.618], [-12.174, 0.173, 23.3], [-12.172, 0.173, 20.872], [-12.177, 2.513, 24.587], [-12.17, 2.524, 19.614], [-8.121, 0.173, 23.304], [-8.13, 0.171, 20.881], [-8.111, 2.517, 24.582], [-8.129, 2.512, 19.617], [-10.147, 3.687, 23.313], [-10.147, 3.684, 20.89], [-10.146, 6.035, 24.582], [-10.134, 6.017, 19.621], [-4.042, 0.173, 23.304], [-4.037, 0.18, 20.881], [-4.052, 2.519, 24.577], [-4.054, 2.516, 19.607], [-6.085, 3.689, 23.295], [-6.086, 3.687, 20.866], [-6.077, 6.033, 24.574], [-6.067, 6.037, 19.611], [-8.113, 7.2, 23.302], [-8.105, 7.191, 20.878], [-8.113, 9.554, 24.564], [-8.112, 9.555, 19.664], [-1.337, 7.07, 16.097], [-4.06, 4.711, 16.12], [-0.683, 3.551, 16.098], [-6.755, 2.359, 16.102], [-3.379, 1.174, 16.106], [0.004, 0.018, 16.124], [-6.094, -1.163, 16.057], [-4.745, 8.218, 16.107], [-7.466, 5.883, 16.103], [-2.032, 5.09, 14.59], [-4.73, 2.737, 14.595], [-1.349, 1.564, 14.601], [-7.445, 0.397, 14.569], [-4.054, -0.785, 14.577], [-2.707, 8.606, 14.599], [-6.772, -3.133, 14.571], [-5.417, 6.251, 14.598], [-8.124, 3.908, 14.598], [-8.134, -1.548, 13.077], [-2.703, 3.144, 13.092], [-7.453, -5.082, 13.085], [-5.405, 0.802, 13.08], [-2.02, -0.376, 13.086], [-8.808, 1.978, 13.084], [-4.735, -2.734, 13.08], [-3.39, 6.666, 13.093], [-6.092, 4.311, 13.094], [-1.355, 7.039, 10.017], [-4.064, 4.692, 10.017], [-0.677, 3.519, 10.017], [-6.773, 2.346, 10.017], [-3.386, 1.173, 10.017], [0.0, 0.0, 10.017], [-6.096, -1.173, 10.017], [-4.741, 8.212, 10.017], [-7.45, 5.866, 10.017], [-2.032, 5.084, 8.506], [-4.741, 2.737, 8.506], [-1.355, 1.564, 8.506], [-7.45, 0.391, 8.506], [-4.064, -0.782, 8.506], [-2.709, 8.603, 8.506], [-6.773, -3.128, 8.506], [-5.418, 6.257, 8.506], [-8.128, 3.91, 8.506], [-8.128, -1.564, 7.0], [-2.709, 3.128, 7.0], [-7.45, -5.084, 7.0], [-5.418, 0.782, 7.0], [-2.032, -0.391, 7.0], [-8.805, 1.955, 7.0], [-4.741, -2.737, 7.0], [-3.386, 6.648, 7.0], [-6.096, 4.302, 7.0]]}, "structure_after_dft": {"cell_A": [[-2.032, 10.558, 0.0], [-8.128, -7.039, 0.0], [0.0, 0.0, 31.587]], "symbols": ["Ga", "Ga", "Te", "Te", "Ga", "Ga", "Te", "Te", "Ga", "Ga", "Te", "Te", "Ga", "Ga", "Te", "Te", "Ga", "Ga", "Te", "Te", "Ga", "Ga", "Te", "Te", "Ga", "Ga", "Te", "Te", "Se", "Se", "Se", "Se", "Se", "Se", "Se", "Se", "Se", "Ti", "Ti", "Ti", "Ti", "Ti", "Ti", "Ti", "Ti", "Ti", "Se", "Se", "Se", "Se", "Se", "Se", "Se", "Se", "Se", "Se", "Se", "Se", "Se", "Se", "Se", "Se", "Se", "Se", "Ti", "Ti", "Ti", "Ti", "Ti", "Ti", "Ti", "Ti", "Ti", "Se", "Se", "Se", "Se", "Se", "Se", "Se", "Se", "Se"], "positions_A": [[-10.144, -3.358, 23.323], [-10.145, -3.363, 20.894], [-10.15, -1.011, 24.585], [-10.149, -1.017, 19.64], [-12.176, 0.171, 23.323], [-12.176, 0.174, 20.894], [-12.178, 2.51, 24.598], [-12.173, 2.523, 19.63], [-8.121, 0.171, 23.331], [-8.13, 0.172, 20.906], [-8.111, 2.515, 24.594], [-8.129, 2.512, 19.635], [-10.147, 3.684, 23.337], [-10.148, 3.682, 20.911], [-10.147, 6.032, 24.593], [-10.137, 6.018, 19.64], [-4.042, 0.17, 23.33], [-4.036, 0.177, 20.904], [-4.053, 2.517, 24.586], [-4.055, 2.515, 19.629], [-6.085, 3.685, 23.318], [-6.087, 3.686, 20.888], [-6.077, 6.029, 24.584], [-6.073, 6.036, 19.632], [-8.113, 7.198, 23.329], [-8.109, 7.19, 20.904], [-8.113, 9.552, 24.576], [-8.114, 9.555, 19.681], [-1.342, 7.056, 16.074], [-4.062, 4.701, 16.094], [-0.682, 3.539, 16.075], [-6.76, 2.348, 16.078], [-3.383, 1.168, 16.084], [0.001, 0.008, 16.103], [-6.096, -1.17, 16.041], [-4.747, 8.21, 16.084], [-7.464, 5.874, 16.079], [-2.028, 5.098, 14.568], [-4.726, 2.744, 14.572], [-1.345, 1.571, 14.583], [-7.441, 0.4, 14.555], [-4.054, -0.779, 14.562], [-2.705, 8.613, 14.583], [-6.77, -3.127, 14.556], [-5.416, 6.259, 14.572], [-8.12, 3.911, 14.58], [-8.135, -1.555, 13.054], [-2.706, 3.136, 13.07], [-7.455, -5.087, 13.065], [-5.409, 0.794, 13.057], [-2.024, -0.383, 13.067], [-8.81, 1.97, 13.064], [-4.738, -2.739, 13.058], [-3.391, 6.66, 13.07], [-6.096, 4.304, 13.071], [-1.355, 7.039, 10.016], [-4.064, 4.692, 10.016], [-0.677, 3.519, 10.016], [-6.773, 2.346, 10.016], [-3.386, 1.173, 10.016], [0.0, 0.0, 10.016], [-6.096, -1.173, 10.016], [-4.741, 8.212, 10.016], [-7.45, 5.866, 10.016], [-2.032, 5.084, 8.512], [-4.741, 2.737, 8.512], [-1.355, 1.564, 8.512], [-7.45, 0.391, 8.512], [-4.064, -0.782, 8.512], [-2.709, 8.603, 8.512], [-6.773, -3.128, 8.512], [-5.418, 6.257, 8.512], [-8.128, 3.91, 8.512], [-8.128, -1.564, 7.0], [-2.709, 3.128, 7.0], [-7.45, -5.084, 7.0], [-5.418, 0.782, 7.0], [-2.032, -0.391, 7.0], [-8.805, 1.955, 7.0], [-4.741, -2.737, 7.0], [-3.386, 6.648, 7.0], [-6.096, 4.302, 7.0]]}}], "run_times": ["starting structure from the learned potential PET-MAD, 2 runs (36 to 82 atoms): 20 to 22 s each on 16 vCPUs (AMD EPYC).", "r²SCAN+rVV10 relaxation in our DFT code, 2 runs (36 to 82 atoms): 197 to 526 s each on 16 vCPUs (AMD EPYC, Intel Xeon).", "r²SCAN+rVV10 single point in our DFT code (36 atoms): 127 s on 16 vCPUs (AMD EPYC).", "r²SCAN+rVV10 single points on the whole and its two parts in our DFT code, 2 runs (36 to 82 atoms): 57 to 109 s each on 16 vCPUs (AMD EPYC).", "r²SCAN+rVV10 single point in our DFT code (82 atoms): 96 s on 60 vCPUs (AMD EPYC)."]}